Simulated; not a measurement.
{"formula": "CsCdPdBr6", "space_group": "C2", "property": "band gap", "method": {"name": "HSE06, without phonons or spin–orbit coupling", "program": "dft", "known_error": "In our one test on a magnet of a 4d or 5d metal HSE06's gap was about 2 eV wider than the measured one, and in 44 magnetic insulators of 3d metals it missed by 0.7 eV on average."}, "notes": ["The least direct gap is taken within one spin.", "HSE06's band edges were sought on its k-mesh, at points where the ground state's bands lie at or near their edges, and where its own levels pointed to a narrower gap. So a place that symmetry doesn't fix is usually taken from those bands, and is only rough.", "Coordinates of k are in the reciprocal axes of the conventional cell.", "The remaining notes are on the crystal's structure and ground state.", "r²SCAN+rVV10 can choose the wrong magnetic order, or give one to a crystal that really has none."], "caution": "The crystal's structure or ground state is in some doubt; see the notes after the results.", "structure": {"cell": {"a": 7.046, "b": 11.441, "c": 8.139, "beta": 93.3}, "sites": [["Cs", "2a", 0, 0, 0], ["Cd", "2b", 0, 0.6702, 0.5], ["Pd", "2b", 0, 0.3215, 0.5], ["Br", "4c", 0.1466, 0.4768, 0.6769], ["Br", "4c", 0.171, 0.1722, 0.6757], ["Br", "4c", 0.2062, 0.8104, 0.7069]], "relaxed_in": "r²SCAN+rVV10", "starting_structure": "a calculated one from the Alexandria database"}, "values": {"band_gap_eV": 1.57, "gap_type": "indirect", "valence_top_at": "Γ", "conduction_bottom_at": "near k = (0, 0.61, 0.5)", "least_direct_gap_eV": 1.6, "least_direct_gap_at": "near k = (0, 0.54, 0.5)", "sizes_of_the_largest_moments_within_atomic_spheres_μB": {"Pd": 0.52, "Br": 0.15}}, "ground_state": {"method": "r²SCAN+rVV10", "program": "dft", "energy_above_hull_meV_per_atom": 95, "band_gap_eV": 0.69, "magnetic_order": "ferromagnetic", "kind_of_order_is_decided_in_this_method": false}, "notes_on_the_results": {"notes": ["Both edges belong to the majority spin.", "The remaining notes are on the crystal's structure and ground state.", "The magnetic order is undecided, since the lowest states are too close to rank with confidence.", "The gap depends on the order: in r²SCAN+rVV10 and on the same k-points, another state, with opposed spins and no net moment, has a gap that is 0.06 eV wider."]}, "run_times": {"this_property": ["HSE06 single point with band energies (9 atoms, 3×3×3 k-mesh, bands at 9 k-points, spin-polarised): 51 s on 16 vCPUs (Intel Xeon)."]}}